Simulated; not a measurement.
{"formula": "SrLaMnFeO6", "space_group": "Cm", "property": "a calculation that gave no result", "of": {"calculation": "magnetocrystalline anisotropy", "settings": {"functional": "r2SCAN", "self-consistent": false}}, "method": {"name": "magnetocrystalline anisotropy, for the crystal as relaxed in r²SCAN+U (U = 1.7 eV on Mn and 2.5 eV on Fe)", "program": "dft"}, "notes": ["The remaining notes are on the crystal's structure and ground state.", "In our tests on oxides, the gap in r²SCAN with a U missed measured ones by 0.5 eV on average, and was about as often too wide as too narrow.", "r²SCAN+U can choose the wrong magnetic order, or give one to a crystal that really has none."], "structure": {"cell": {"a": 9.467, "b": 5.462, "c": 5.504, "beta": 125.46}, "sites": [["Sr", "2a", 0, 0, 0], ["La", "2a", 0.4995, 0, 0.4949], ["Mn", "2a", 0.75, 0, 0.2492], ["Fe", "2a", 0.2496, 0, 0.7485], ["O", "2a", 0.5048, 0, 0.9472], ["O", "2a", 0.9948, 0, 0.5382], ["O", "4b", 0.2233, 0.2583, 0.4708], ["O", "4b", 0.2763, 0.2508, 0.0348]], "relaxed_in": "r²SCAN+U (U = 1.7 eV on Mn and 2.5 eV on Fe)", "starting_structure": "a calculated one from the Materials Project"}, "ground_state": {"method": "r²SCAN+U", "program": "dft", "energy_above_hull_meV_per_atom": 0, "magnetic_order": "ferromagnetic"}, "notes_on_the_results": {"notes": ["The anisotropy is not settled, since the spins' response to spin–orbit coupling comes out unstable. An unstable response may be the method's fault, or the calculated collinear order may be no minimum.", "The remaining notes are on the crystal's structure and ground state.", "The crystal's relaxation began in space group Pc with 20 atoms in the primitive cell, and ended within 0.03 Å of the higher symmetry of space group Cm."]}, "run_times": {"this_calculation": ["r²SCAN single point with force-theorem magnetic anisotropy, stopped by an error, 3 runs (20 atoms, 48 k-points, spin-polarised): 62 to 86 s each on 16 vCPUs (AMD EPYC), summing to 3.5 min."]}}